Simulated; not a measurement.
{"formula": "CdHfO3", "space_group": "Pnma", "property": "electric field gradients and quadrupole couplings", "method": {"name": "r²SCAN", "program": "dft", "known_error": "In our tests on 74 crystals, 83 quadrupole couplings of various elements lay typically 10% from the measured ones, and within 25% four times in five, though small ones can be far off."}, "notes": ["The gradients are for atoms at rest. Vzz is the tensor's principal value of largest size. A coupling is the size of eQVzz/h, for the isotope's tabulated quadrupole moment Q (Stone, IAEA, INDC(NDS)-0833, 2021). A site's number counts its element's sites in the structure's order.", "Spin–orbit coupling is left out, which can move the gradients at and beside Hf. In our tests it moved some heavy elements' by next to nothing, and Bi's in Bi₂Se₃ by over half.", "The remaining notes are on the crystal's structure and ground state.", "The gap in r²SCAN is typically 20 to 30% too narrow, by our tests."], "structure": {"cell": {"a": 5.666, "b": 7.978, "c": 5.504}, "sites": [["Cd", "4c", 0.045, 0.25, 0.4901], ["Hf", "4a", 0, 0, 0], ["O", "4c", 0.4516, 0.25, 0.6097], ["O", "8d", 0.1934, 0.5585, 0.6897]], "relaxed_in": "r²SCAN", "starting_structure": "a calculated one from the Materials Project"}, "values": {"sites": {"Cd": {"Vzz_1e21_V_per_m2": -6.58, "asymmetry": 0.16}, "Hf": {"Vzz_1e21_V_per_m2": 8.87, "asymmetry": 0.06, "isotope": "177Hf", "quadrupole_coupling_size_MHz": 723, "highest_NQR_line_MHz": 155}, "O1": {"Vzz_1e21_V_per_m2": 2.82, "asymmetry": 0.1, "Vzz_axis": "at 82° to its shortest bond (to Hf)", "isotope": "17O", "quadrupole_coupling_size_MHz": 1.75, "highest_NQR_line_MHz": 0.523}, "O2": {"Vzz_1e21_V_per_m2": 1.78, "asymmetry": 0.66, "Vzz_axis": "towards a neighbouring Cd", "isotope": "17O", "quadrupole_coupling_size_MHz": 1.1, "highest_NQR_line_MHz": 0.307}}}, "ground_state": {"method": "r²SCAN", "program": "dft", "energy_above_hull_meV_per_atom": 18, "magnetic_order": "none"}, "notes_on_the_results": {"notes": ["By Löwdin's projections, O1's p orbital along the axis of Vzz holds 1.69 electrons, and the two across it 1.72 each on average; O2's p orbital along the axis of Vzz holds 1.70 electrons, and the two across it 1.71 each on average. These counts move charge from anions to cations, so they compare only between sites with like neighbours, and to about 0.03 electron. In our tests an imbalance of under 0.2 electron followed the gradient poorly."]}, "run_times": {"this_property": ["r²SCAN single point with electric field gradients (20 atoms, 150 k-points): 17 s on 4 vCPUs (AMD EPYC).", "r²SCAN single point (20 atoms, 150 k-points): 23 s on 4 vCPUs (AMD EPYC).", "Together these used 2.7 vCPU-minutes."]}}